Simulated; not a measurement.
{"reaction": "RhBr3 + NH3 → RhBr2(NH2) + HBr", "what": "Exchange of Br in rhodium tribromide with NH3, in the gas", "ligands": {"NH2": "amido"}, "about": "Each species is calculated as one uncharged molecule in vacuum, in its lowest form found, whatever its form in a real solid, liquid or vapour. Molecules are chosen to fill series, and some have never been made.", "series": ["Exchange of Br in MBr3 with NH3, in the gas", "Exchange of X in RhX3 with NH3, in the gas", "Exchange of Br in RhBr3 with a co-reactant, in the gas"], "method": {"program": "The DFT code, in Gaussian basis sets, with all electrons and scalar relativity (X2C).", "structures": "Shapes, conformers and spins were searched with the learned potential OrbMol-v2. The lowest few of each spin were then relaxed in PBE0-D3(BJ), which also gave the harmonic vibrations. That used x2c-TZVPPall on C and H, and the energies' basis on other atoms.", "energies": "Single points on those structures, each with a search for lower electronic states, in x2c-TZVPPall (quadruple zeta from K on) with added diffuse functions, and with no counterpoise correction. Open shells are unrestricted, and so is a singlet where that lowers it. Each species has the spin that is lowest in ωB97M-V, which is the main method. ωB97M(2) is a double hybrid. Its second-order term can fail badly for a partly filled d shell, above all in the first row.", "CCSD(T)": "On restricted Hartree–Fock orbitals, in x2c-TZVPPall, plus MP2's change on going to x2c-QZVPPall with added diffuse functions. Hf to Hg instead have cc-pwCVTZ-PP and cc-pwCVQZ-PP, with core potentials. The valence is correlated, with any shells just under it, and the rest is frozen. It isn't extrapolated to a complete basis.", "thermal_terms": "An ideal gas at 1 bar, of rigid rotors with PBE0-D3(BJ)'s unscaled harmonic vibrations. The entropy of modes under about 100 cm⁻¹ is damped by Grimme's formula. Only one conformer counts, so entropies and free energies of floppy molecules are rough. All the methods share these terms, and the spin–orbit shift.", "charges_and_bond_orders": "Intrinsic charges and spin populations come from the DFT code's own form of intrinsic atomic orbitals, and bond orders are Wiberg–Mayer indices in similar orbitals.", "spin_orbit_coupling": "Its shift is that of self-consistent two-component PBE0, in a triple-zeta basis with spin–orbit core potentials on heavy atoms. A light degenerate radical has its first-order lowering instead, and a free F, Cl or Br atom has its hydride's shift plus that lowering (an atom's from the DFT code's built-in PBE atom)."}, "check_against_measurements": "This reaction counts as unchecked, as the check had too few cases like it. On 30 measured exchange enthalpies (nearly all the mean, per ligand, of replacing all of a centre's halides, methyls or hydrides with HF or water), ωB97M-V is off by a mean of 5 kJ/mol (11%), and passes the marks that were set beforehand.", "check_of_the_search": "Of 139 random reactions that were searched again, with 2.5 times the effort and other random starts, 0 of 263 species and 2 of 32 saddles came out over 4 kJ/mol lower. The largest fall in a barrier was 41 kJ/mol (13%). The reaction enthalpies moved by a mean of 0.1 kJ/mol (0.04%). That leaves out 1 whose repeat hadn't ended.", "doubts": ["Some of these results are doubtful; see the notes after them."], "products_less_reactants": {"enthalpy_at_298_K_kJ_per_mol": {"ωB97M-V": 40.4, "PBE0-D3(BJ)": 34.6, "r²SCAN-D4": 32.5, "ωB97M(2)": 38.3, "CCSD(T)": 26.9}, "agreement": "The 5 values agree on its sign. They span 13 kJ/mol, or 33% of ωB97M-V's.", "its_parts_kJ_per_mol": {"ωB97M-V electronic energy": 50.6, "spin–orbit shift": -0.2, "PBE0-D3(BJ) zero-point energy": -8.7, "heating to 298 K": -1.4}, "PBE0-D3(BJ)_entropy_at_298_K_J_per_mol_K": -2, "ωB97M-V_Gibbs_energy_at_1_bar_kJ_per_mol": {"298 K": 41, "500 K": 40, "700 K": 38}, "D3(BJ)_dispersion's_part_of_PBE0's_value_kJ_per_mol": 2.2}, "barrier": {"path": "One step, in the reactant's spin, in which one molecule of the co-reactant binds to the centre, and passes a hydrogen to the leaving ligand's donor atom. No other mechanism was searched, and one may be faster. Any complex of the two reactants isn't calculated here. Where a Lewis acid meets a base such as NH3 or H2O, the barrier from their complex can be higher by 100 kJ/mol or more.", "no_result": "In 48 tries the learned potential OrbMol-v2 found no saddle point that joins these reactants and products. That doesn't show that there is none."}, "species": [{"species": "RhBr3", "name": "rhodium tribromide", "formula": "Br3Rh", "spin": "singlet", "spins_tried": ["singlet", "triplet", "quintet"], "electronic_energies_of_other_low_spins_over_this_one_kJ_per_mol": {"triplet": {"ωB97M-V": 11.5, "PBE0-D3(BJ)": -6.4, "r²SCAN-D4": -15.2, "ωB97M(2)": 14.8}, "quintet": {"ωB97M-V": 37.4, "PBE0-D3(BJ)": 13.6, "r²SCAN-D4": -2.6, "ωB97M(2)": 43.6}}, "starts_relaxed": {"by the learned potential": 54, "by DFT, until clearly higher": 15}, "in_PBE0-D3(BJ)": {"bonds_to_the_centre": [{"ligand": "Br", "count": 3, "distances_Å": {"Rh–Br": 2.287}, "bond_order": 0.92, "relaxed_force_constant_N_per_m": 244, "ligand's_intrinsic_charge_e": -0.2}], "angles_degrees": {"Br–Rh–Br": [106]}, "centre's_charge_e": {"intrinsic": 0.6, "Bader": 0.65}, "dipole_moment_D": 1.39, "highest_filled_level_eV": -7.71, "orbital_gap_eV": 3.13, "zero_point_energy_kJ_per_mol": 6.5, "entropy_at_298_K_J_per_mol_K": 364, "strongest_harmonic_infrared_bands_[cm⁻¹,km/mol]": [[274, 4], [316, 39]], "atoms_Å": "Rh 0.000 0.000 0.000; Br 0.152 -0.663 -2.183; Br 2.062 0.816 0.559; Br -0.280 -1.911 1.224"}}, {"species": "NH3", "name": "ammonia", "formula": "H3N", "smiles": "N", "spin": "singlet"}, {"species": "RhBr2(NH2)", "name": "amidodibromorhodium", "formula": "H2Br2NRh", "spin": "singlet", "spins_tried": ["singlet", "triplet", "quintet"], "electronic_energies_of_other_low_spins_over_this_one_kJ_per_mol": {"triplet": {"ωB97M-V": 5.9, "PBE0-D3(BJ)": 8.3, "r²SCAN-D4": 6.5, "ωB97M(2)": 17.3}}, "starts_relaxed": {"by the learned potential": 78, "by DFT, until clearly higher": 16}, "in_PBE0-D3(BJ)": {"bonds_to_the_centre": [{"ligand": "Br", "count": 2, "distances_Å": {"Rh–Br": 2.305}, "bond_order": 0.82, "relaxed_force_constant_N_per_m": 223, "ligand's_intrinsic_charge_e": -0.3}, {"ligand": "NH2", "count": 1, "distances_Å": {"Rh–N": 1.77}, "bond_order": 1.18, "relaxed_force_constant_N_per_m": 512, "ligand's_intrinsic_charge_e": -0.02}], "angles_degrees": {"Br–Rh–Br": [122], "Br–Rh–N": [119]}, "centre's_charge_e": {"intrinsic": 0.63, "Bader": 0.76}, "dipole_moment_D": 4.04, "highest_filled_level_eV": -6.98, "orbital_gap_eV": 3.25, "zero_point_energy_kJ_per_mol": 72.6, "entropy_at_298_K_J_per_mol_K": 357, "strongest_harmonic_infrared_bands_[cm⁻¹,km/mol]": [[326, 31], [537, 150], [796, 66], [3501, 102], [3633, 49]], "atoms_Å": "Rh 0.000 0.000 0.000; Br -2.111 0.537 -0.754; Br 0.700 0.529 2.131; N 1.115 -0.841 -1.087; H 1.747 -0.340 -1.701; H 1.160 -1.852 -1.133"}}, {"species": "HBr", "name": "hydrogen bromide", "formula": "HBr", "smiles": "Br", "spin": "singlet"}], "notes_on_the_results": {"doubts": ["The methods disagree on the spin of RhBr3: the triplet is lower in PBE0-D3(BJ) and r²SCAN-D4. Every value is for the singlet.", "The methods disagree on the spin of RhBr3: the quintet is lower in r²SCAN-D4. Every value is for the singlet.", "In ωB97M-V the triplet of RhBr2(NH2) is only 6 kJ/mol higher, which is too little to be sure of its spin."]}, "run_times": ["search over shapes, conformers and spins, with the learned potential OrbMol-v2, 4 runs (2 to 6 atoms): 10 to 77 s each on 4 vCPUs (AMD EPYC).", "PBE0-D3(BJ) relaxations and vibrations, in the DFT code, 4 runs (2 to 6 atoms): 6 to 11,220 s each on 4 vCPUs (AMD EPYC).", "single points in four functionals, with PBE0's charges and bond orders, in the DFT code, 7 runs (2 to 6 atoms): 10 to 645 s each on 4 vCPUs (AMD EPYC).", "PBE0 single points without and with spin–orbit coupling, in the DFT code, 4 runs (2 to 6 atoms): 3 to 59 s each on 4 vCPUs (AMD EPYC).", "CCSD(T) in a triple-zeta basis, and MP2 in a quadruple-zeta one, in the DFT code, 2 runs (4 to 6 atoms): 72 to 84 s each on 16 vCPUs (AMD EPYC).", "CCSD(T) in a triple-zeta basis, and MP2 in a quadruple-zeta one, in the DFT code, 2 runs (2 to 4 atoms): 3 s each on 4 vCPUs (AMD EPYC).", "search for the saddle point, with the learned potential OrbMol-v2 (8 atoms): 241 s on 4 vCPUs (AMD EPYC)."]}